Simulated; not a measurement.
{"formula": "PdAl", "space_group": "Pm-3m", "property": "relaxed structure and formation energy", "method": {"name": "r²SCAN", "program": "dft", "known_error": "On alloys and other crystals with few anions or none in our tests, it missed measured formation enthalpies by 0.05 eV per atom and volumes by 1.5% on average."}, "notes": ["A learned potential took the relaxation's first steps, and DFT finished it. No distortion of lower symmetry was looked for, except any that an order of spins or orbitals brings, so the crystal may be unstable against one.", "The hull is built from a list of measured and predicted phases of these elements, in the same method. Most of those were relaxed by a learned potential and then loosely by DFT, which in a few left the potential's cell as it was.", "In our tests the cohesive energies of 22 transition metals missed by 0.4 eV per atom on average, and a compound carries its elements' errors in proportion.", "The states at the Fermi level are averaged over about 0.1 eV.", "The formation energy is relative to fcc Pd (ferromagnetic in r²SCAN, unlike the real metal; the moments lower it by about 10 meV per atom) and fcc Al.", "A real form can lie above another if it is made at high pressure or temperature. DFT can also misrank two forms, as r²SCAN puts rutile above anatase, and hcp Co above bcc."], "structure": {"cell": {"a": 3.052}, "sites": [["Pd", "1a", 0, 0, 0], ["Al", "1b", 0.5, 0.5, 0.5]], "relaxed_in": "r²SCAN", "before_relaxation": {"source": "a calculated one from the Materials Project", "space_group": "Pm-3m", "cell": {"a": 3.051}, "sites": [["Pd", "1a", 0, 0, 0], ["Al", "1b", 0.5, 0.5, 0.5]]}}, "values": {"formation_energy_eV_per_atom": -0.892, "energy_above_hull_meV_per_atom": 35, "cohesive_energy_eV_per_atom": 4.74, "band_gap_eV": 0.0, "states_at_fermi_level_per_eV_per_atom": 0.3, "unenhanced_sommerfeld_coefficient_mJ_per_K2_per_mol_of_atoms": 0.7, "density_g_per_cm3": 7.8, "volume_Å3_per_atom": 14.21, "magnetic_order": "none", "dimensions_of_bonding": 3, "is_polar": false, "nearest_neighbours_Å": {"Pd–Al": 2.64}, "neighbours": {"Pd": "8 Al at 2.64 Å and 6 Pd at 3.05 Å", "Al": "8 Pd at 2.64 Å and 6 Al at 3.05 Å"}, "lowest_mixture_of_other_formulas": [{"formula": "Pd5Al6", "space_group": "Immm", "share_of_atoms": 0.733, "formation_energy_eV_per_atom": -0.828, "structure_is_from": "Alexandria"}, {"formula": "Pd5Al3", "space_group": "Pbam", "share_of_atoms": 0.267, "formation_energy_eV_per_atom": -0.853, "structure_is_from": "the Materials Project"}], "energy_above_that_mixture_meV_per_atom": -57}, "measured": ["The measured melting point is about 1918 K, from an assessed phase diagram (assessed by the Alloy Phase Diagram Program).", "Measured: density 7.812 g/cm³ (cubic, phase stable above 1128 K, X-ray).", "Measured on PdAl (phase not stated): formation enthalpy -180 kJ/mol.", "Measured on PdAl (phase not stated): formation enthalpy -185 kJ/mol."], "notes_on_the_results": {"notes": ["The crystal lies 35 meV per atom above another structure of this formula, one from the Materials Project in space group P2_13. That structure has a formation energy of −0.926 eV per atom and 14.4 Å³ per atom, and is listed with 8 atoms in its primitive cell. On its own mesh of k-points, that structure's gap is zero in r²SCAN. The Materials Project or the COD lists a sample in that space group.", "The relaxed crystal is itself among the listed phases, one from the Materials Project, and the Materials Project or the COD lists a sample in its space group.", "No lower state came from starting with parallel spins."]}, "run_times": {"relaxation_and_ground_state": ["r²SCAN single point, 4 runs (2 atoms): from 4 s (2,048 k-points, light settings) to 7 s (2,048 k-points, spin-polarised, light settings) on 4 vCPUs (Intel Xeon), summing to 21 s.", "r²SCAN relaxation, 2 runs (2 atoms): 5 s (3,456 k-points, 2 steps) and 16 s (8,788 k-points, 4 steps) on 4 vCPUs (Intel Xeon).", "r²SCAN single point with band energies (2 atoms, 1,458 k-points, bands at 248 k-points): 3 s on 4 vCPUs (Intel Xeon).", "Together these used 3.0 vCPU-minutes."]}}